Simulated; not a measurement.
{"formula": "MgHg4Te5", "space_group": "P3m1", "property": "Bader charges", "method": {"name": "r²SCAN+rVV10, with Bader's analysis of the density", "program": "our DFT code", "known_error": "In our tests on over 100 crystals, our DFT code's and VASP's mean charges of an element differed by 0.01 e in the median, and by about 0.3 e at most, in perchlorates, where our DFT code's match a calculation with all the electrons."}, "notes": ["Sites are numbered by element in the order of the structure's list, and are given only where an element's atoms differ by 0.05 e or more.", "A Bader charge is not an oxidation state: in a salt it's usually smaller, and in an alloy it also counts how the atoms share the space.", "Our own script averages the atoms' charges, and gives any maximum of the density on a bond between two like atoms of a non-metal or metalloid to those atoms.", "Electrons between the atoms, as in an electride, count as an atom's unless the density has a maximum there.", "The values leave out spin–orbit coupling."], "caution": "The crystal's structure or ground state is in some doubt; see the notes after the results.", "values": {"mean_charges_e": {"Mg": 1.6, "Hg": 0.18, "Te": -0.46}, "charges_of_unlike_sites_e": {"Te1": -0.55, "Te2": -0.18, "Te3": -0.17, "Te4": -0.17, "Te5": -0.54, "Te6": -1.25, "Te7": -1.25, "Te8": -0.17, "Te9": -0.17, "Te10": -0.17}, "mean_basin_volumes_Å3": {"Mg": 7.7, "Hg": 29.7, "Te": 43.5}}, "structure": {"cell": {"a": 4.6, "c": 37.673}, "sites": [["Mg", "1a", 0, 0, 0], ["Mg", "1a", 0, 0, 0.1981], ["Hg", "1a", 0, 0, 0.397], ["Hg", "1a", 0, 0, 0.5982], ["Hg", "1a", 0, 0, 0.7995], ["Hg", "1b", "1/3", "2/3", 0.0978], ["Hg", "1b", "1/3", "2/3", 0.2962], ["Hg", "1b", "1/3", "2/3", 0.4976], ["Hg", "1b", "1/3", "2/3", 0.6989], ["Hg", "1b", "1/3", "2/3", 0.8998], ["Te", "1a", 0, 0, 0.1237], ["Te", "1a", 0, 0, 0.3218], ["Te", "1a", 0, 0, 0.5231], ["Te", "1a", 0, 0, 0.7243], ["Te", "1a", 0, 0, 0.9255], ["Te", "1b", "1/3", "2/3", 0.0225], ["Te", "1b", "1/3", "2/3", 0.2208], ["Te", "1b", "1/3", "2/3", 0.4224], ["Te", "1b", "1/3", "2/3", 0.6237], ["Te", "1b", "1/3", "2/3", 0.8247]], "relaxed_in": "r²SCAN+rVV10", "starting_structure": "a calculated one from the Alexandria database"}, "ground_state": {"method": "r²SCAN+rVV10", "program": "our DFT code", "energy_above_hull_meV_per_atom": 11, "magnetic_order": "none"}, "notes_on_the_results": {"notes": ["The remaining notes are on the crystal's structure and ground state.", "The ground state's bands, in r²SCAN+rVV10, touch or overlap only slightly, and that functional can close a real gap."]}, "run_times": {"this_property": ["Our DFT code, r²SCAN+rVV10 single point with Bader charges (20 atoms, 144 k-points): 47 s on 16 vCPUs (AMD EPYC)."]}}